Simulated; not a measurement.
{"formula": "YGe3", "space_group": "Cmcm", "property": "lattice thermal conductivity", "of": {"temperature_K": 600}, "method": {"name": "the phonons' Boltzmann equation with three-phonon, four-phonon and isotope scattering but none by electrons, and wave-like tunnelling between branches, on forces from r²SCAN", "program": "The DFT code, phono3py 4.13 and FourPhonon 1.3, with our own scripts for the force constants", "known_error": "In our tests near 300 K, some in PBEsol, crystals that were too anharmonic for this method or had imaginary modes came out at 0.3 to 4 times the measured value."}, "notes": ["In r²SCAN the crystal has no gap, or one of under 0.1 eV. Heat that electrons carry, which is most of a good metal's, is left out, and so is their scattering of phonons. In our test, InAs, InSb and black phosphorus, whose calculated gaps are under 0.1 eV, came within 13% of their measured conductivities. Cu, TiC and θ-TaN came within 15% of the lattice's part in published calculations that have that scattering, but W was 4 times as high. Al was about 2 to 3.5 times as high as published even without it.", "The supercells' electrons are smeared by 0.2 eV, which weakens any anomaly that comes from the Fermi surface.", "Wavevectors q are in the reciprocal axes of the conventional cell."], "caution": "Some of these results are doubtful; see the notes after them.", "structure": {"cell": {"a": 4.022, "b": 21.1, "c": 3.899}, "sites": [["Y", "4c", 0, 0.0839, 0.25], ["Ge", "4c", 0, 0.4623, 0.25], ["Ge", "4c", 0, 0.6905, 0.25], ["Ge", "4c", 0, 0.8075, 0.25]], "relaxed_in": "r²SCAN", "starting_structure": "a calculated one from the Materials Project"}, "values": {"conductivity_W_per_m_K": null}, "ground_state": {"method": "r²SCAN", "program": "dft", "energy_above_hull_meV_per_atom": 43, "magnetic_order": "none"}, "notes_on_the_results": {"notes": ["The conductivity isn't settled, since at 600 K the calculated widths of its phonons are on average 10.3% of their frequencies, and we trust this perturbation theory only up to 8%. Without four-phonon scattering, whose calculated rates are unsure once they are so high, the mean width would be 4.1%. The fitted force constants give no imaginary phonon.", "The solution itself came to 0.90 W/(m K), as a mean over directions. That and the figures below may be far off, and count as no values. In our tests, crystals that were too anharmonic mostly came out at 0.4 to 0.9 times their measured conductivities, but CuI at 4 times. The force constants were fitted to the forces in 140 randomly displaced supercells, without the long-range forces of Born charges, which need a gap.", "By direction, the solution came to 0.78 W/(m K) along a, 0.64 along b and 1.29 along c.", "The heat capacity is 1.98 MJ/(m³ K). In displacements as large as classical thermal motion's, the cubic forces are 29% of the harmonic ones. The strongest bonds set that figure, which says little of a loosely held atom. Over all the modes, most of which carry little heat, the phonons' widths are on average 10.3% of their frequencies, and would be 4.1% without four-phonon scattering. Four-phonon collisions make 41% of the scattering of those that carry the heat.", "Half of the heat is carried by phonons below 76 cm⁻¹, and nine tenths below 164, in a spectrum that reaches 253. Half is carried by free paths of over 1.7 nm, in modes that hold 3.9% of the heat capacity. Half is carried by phonons that are faster than 2.1 km/s, and half by those that live longer than 1.2 ps. These medians follow whichever modes still carry the heat, so more scattering can raise them. Those figures are of the mean over directions. In the worst one, half of the heat is carried by modes that hold 0.01% of the heat capacity, and the carriers' median speed that way is 2.9 km/s and their median lifetime 12 ps. In the best, those are 3.7%, 1.6 km/s and 1.2 ps.", "By frequency, in steps of 20 cm⁻¹ from zero, the shares of the heat are 7, 29, 6, 12, 14, 8, 5, 8, 5 and 2%, with 4% above 200. By branch, counted from the lowest at each wavevector, the first 6 carry 22, 14, 18, 4, 3 and 3%, and the other 18 together 36%.", "These are the 8 modes with the largest shares of the heat on this mesh of 1,350 wavevectors, each with its number of equivalent wavevectors, its frequency, speed and lifetime, and their joint share: branch 3 at q = (0, 1/3, 0), ×2, 25 cm⁻¹, 4.7 km/s, 40 ps, 8.6%; branch 1 at q = (1/15, 0, 1/15), ×4, 21 cm⁻¹, 2.5 km/s, 23 ps, 2.7%; branch 3 at q = (0, 0, 1/15), ×2, 29 cm⁻¹, 4.9 km/s, 9.5 ps, 2.5%; branch 1 at q = (0, 0, 1/15), ×2, 18 cm⁻¹, 3.0 km/s, 23 ps, 2.3%; branch 2 at q = (0, 1/3, 0), ×2, 16 cm⁻¹, 3.0 km/s, 22 ps, 1.9%; branch 1 at q = (1/15, 1/3, 1/15), ×8, 25 cm⁻¹, 2.6 km/s, 8.7 ps, 1.9%; branch 1 at q = (0, 1/3, 1/15), ×4, 24 cm⁻¹, 2.9 km/s, 12 ps, 1.8%; branch 3 at q = (0, 1/3, 1/15), ×4, 37 cm⁻¹, 4.3 km/s, 3.6 ps, 1.2%. The modes nearest Γ also stand for the longer waves that the mesh misses, so their shares, and those of the lowest frequencies, depend on the mesh. The four-phonon rates are sampled at random, so the lifetime and share of a mode that is scattered mostly that way can be far off.", "It would be 97% higher without four-phonon scattering, 1% higher with one isotope of each element, and 2% lower by relaxation times, which treat every collision as resisting the flow. The rise without four-phonon scattering is more than those collisions' share suggests, partly since it rests on modes with little other scattering, which are sampled coarsely. Tunnelling between modes gives 24% of it, or 0.22 W/(m K), which is left out of the shares of the heat above. Tunnelling isn't calculated again for any figure in grains, with one isotope or without four-phonon scattering. Our own correction for the longest sound waves, which phono3py's mesh samples poorly, gives 8% of the conductivity. In grains of 100 nm, whose walls scatter every phonon, it is 0.80 W/(m K), or 89% as much.", "At 600 K its phonons are strongly damped. Heat then also shifts their frequencies, which is left out, and can change the value by a third or more.", "A separate calculation of its harmonic spectrum, by frozen waves, found no imaginary mode at its own wavevectors."]}, "run_times": {"this_property": ["Drawing of randomly displaced supercells: 1 s on 4 vCPUs (Intel Xeon).", "r²SCAN single point, 144 runs: from 16 s (24 atoms, 45 k-points) to 2.8 min (40 atoms, 4×4×4 k-mesh) on 16 vCPUs, summing to 2.5 h.", "phono3py and FourPhonon, phonon Boltzmann transport with three-phonon scattering and randomly sampled four-phonon processes, after a fit of force constants to given forces (8 atoms, 1,350 three-phonon q-points): 4.7 min on 16 vCPUs (AMD EPYC).", "Together these used 41 vCPU-hours."]}}